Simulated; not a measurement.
{"formula": "AsTeS2", "space_group": "P1", "property": "shifts of the vibrations at Γ with pressure", "method": {"name": "harmonic modes at Γ, from force constants by displacements in r²SCAN+rVV10, in cells with 2% less and more volume, with the shape and atoms relaxed", "program": "The DFT code, with our own scripts for the modes and their slopes", "known_error": "In our tests on 14 insulators without moments, half of 62 measured slopes, all under 10 cm⁻¹ per GPa, were met within 0.4, and nine in ten within 1.1."}, "notes": ["A Grüneisen parameter is −d ln ν/d ln V, and a slope is that times the frequency over the bulk modulus, both at zero pressure and 0 K.", "Under 50 cm⁻¹ neither a Grüneisen parameter nor a slope counts as a value, since a small error in the forces can change them much.", "In our tests, two codes' Grüneisen parameters differed by up to 0.15 for lines above 170 cm⁻¹, and mostly by up to 0.4 for those from 90 to 150, and none under 90 was compared. For a line near 90 cm⁻¹ that pressure softens fast, they were −5.9 and −4.4.", "Polar modes are taken at their transverse frequencies.", "The cell's angles change too, so the axes' changes needn't add up to the volume's.", "Wavevectors q are in the reciprocal axes of the conventional cell.", "The values leave out spin–orbit coupling.", "The remaining notes are on the crystal's structure and ground state.", "Without spin–orbit coupling, a narrow gap in r²SCAN+rVV10 of a compound of Sb, Te, Hg or Tl can be too wide as well as too narrow."], "caution": "Some of these results are doubtful; see the notes after them.", "values": {"highest_mode_slope_cm-1_per_GPa": -5.5, "highest_mode_gruneisen_parameter": -0.12, "least_gruneisen_parameter_of_modes_from_50_cm-1": -0.9, "modes": [{"frequency_cm-1": 43, "symmetry": "A", "allowed_in": "Raman and infrared", "gruneisen_parameter": null, "slope_cm-1_per_GPa": null, "kinetic_energy_and_motion": "Te 59%, As 23%, S 18%"}, {"frequency_cm-1": 50, "symmetry": "A", "allowed_in": "Raman and infrared", "gruneisen_parameter": null, "slope_cm-1_per_GPa": null, "kinetic_energy_and_motion": "Te 51%, As 28%, S 21%"}, {"frequency_cm-1": 58, "symmetry": "A", "allowed_in": "Raman and infrared", "gruneisen_parameter": 2.2, "slope_cm-1_per_GPa": 16.6, "kinetic_energy_and_motion": "Te 63%, S 20%, As 17%"}, {"frequency_cm-1": 65, "symmetry": "A", "allowed_in": "Raman and infrared", "gruneisen_parameter": -0.4, "slope_cm-1_per_GPa": -3.1, "kinetic_energy_and_motion": "Te 51%, As 26%, S 23%"}, {"frequency_cm-1": 86, "symmetry": "A", "allowed_in": "Raman and infrared", "gruneisen_parameter": 0.9, "slope_cm-1_per_GPa": 9.7, "kinetic_energy_and_motion": "S 42%, As 32%, Te 26%"}, {"frequency_cm-1": 93, "symmetry": "A", "allowed_in": "Raman and infrared", "gruneisen_parameter": 0.6, "slope_cm-1_per_GPa": 7.1, "kinetic_energy_and_motion": "As 39%, Te 39%, S 23%"}, {"frequency_cm-1": 118, "symmetry": "A", "allowed_in": "Raman and infrared", "gruneisen_parameter": -0.1, "slope_cm-1_per_GPa": -1.6, "kinetic_energy_and_motion": "S 53%, As 23%, Te 23%"}, {"frequency_cm-1": 125, "symmetry": "A", "allowed_in": "Raman and infrared", "gruneisen_parameter": 1.3, "slope_cm-1_per_GPa": 20.4, "kinetic_energy_and_motion": "S 59%, As 40%"}, {"frequency_cm-1": 142, "symmetry": "A", "allowed_in": "Raman and infrared", "gruneisen_parameter": 0.0, "slope_cm-1_per_GPa": -0.2, "kinetic_energy_and_motion": "S 69%, As 27%"}, {"frequency_cm-1": 151, "symmetry": "A", "allowed_in": "Raman and infrared", "gruneisen_parameter": -0.9, "slope_cm-1_per_GPa": -18.1, "kinetic_energy_and_motion": "Te 96%"}, {"frequency_cm-1": 167, "symmetry": "A", "allowed_in": "Raman and infrared", "gruneisen_parameter": 0.1, "slope_cm-1_per_GPa": 2.8, "kinetic_energy_and_motion": "S 76%, As 21%"}, {"frequency_cm-1": 171, "symmetry": "A", "allowed_in": "Raman and infrared", "gruneisen_parameter": 0.14, "slope_cm-1_per_GPa": 3.0, "kinetic_energy_and_motion": "S 59%, As 37%"}, {"frequency_cm-1": 179, "symmetry": "A", "allowed_in": "Raman and infrared", "gruneisen_parameter": 0.48, "slope_cm-1_per_GPa": 11.0, "kinetic_energy_and_motion": "S 50%, As 45%"}, {"frequency_cm-1": 284, "symmetry": "A", "allowed_in": "Raman and infrared", "gruneisen_parameter": -0.19, "slope_cm-1_per_GPa": -6.8, "kinetic_energy_and_motion": "S 75%, As 25%; stretches As–S"}, {"frequency_cm-1": 312, "symmetry": "A", "allowed_in": "Raman and infrared", "gruneisen_parameter": -0.12, "slope_cm-1_per_GPa": -4.7, "kinetic_energy_and_motion": "S 80%; stretches As–S and Te–S"}, {"frequency_cm-1": 315, "symmetry": "A", "allowed_in": "Raman and infrared", "gruneisen_parameter": -0.12, "slope_cm-1_per_GPa": -4.8, "kinetic_energy_and_motion": "S 78%, As 18%; stretches As–S"}, {"frequency_cm-1": 338, "symmetry": "A", "allowed_in": "Raman and infrared", "gruneisen_parameter": -0.17, "slope_cm-1_per_GPa": -7.5, "kinetic_energy_and_motion": "S 74%, As 19%"}, {"frequency_cm-1": 342, "symmetry": "A", "allowed_in": "Raman and infrared", "gruneisen_parameter": -0.03, "slope_cm-1_per_GPa": -1.2, "kinetic_energy_and_motion": "S 82%"}, {"frequency_cm-1": 349, "symmetry": "A", "allowed_in": "Raman and infrared", "gruneisen_parameter": -0.09, "slope_cm-1_per_GPa": -4.2, "kinetic_energy_and_motion": "S 74%, As 21%; stretches As–S"}, {"frequency_cm-1": 362, "symmetry": "A", "allowed_in": "Raman and infrared", "gruneisen_parameter": -0.08, "slope_cm-1_per_GPa": -3.7, "kinetic_energy_and_motion": "S 76%, As 23%; stretches As–S"}, {"frequency_cm-1": 372, "symmetry": "A", "allowed_in": "Raman and infrared", "gruneisen_parameter": -0.12, "slope_cm-1_per_GPa": -5.5, "kinetic_energy_and_motion": "S 75%, As 25%; stretches As–S"}], "bulk_modulus_GPa": 7.9, "percent_change_of_axes_for_1_percent_of_volume": {"a": 0.61, "b": 0.25, "c": 0.29}}, "structure": {"cell": {"a": 4.69, "b": 5.939, "c": 8.719, "alpha": 89.66, "beta": 103.19, "gamma": 80.17}, "sites": [["As", "1a", 0, 0, 0], ["As", "1a", 0.5466, 0.5729, 0.9032], ["Te", "1a", 0.1505, 0.0388, 0.4336], ["Te", "1a", 0.3268, 0.5675, 0.4662], ["S", "1a", 0.1591, 0.5255, 0.7042], ["S", "1a", 0.2487, 0.6364, 0.0786], ["S", "1a", 0.58, 0.9339, 0.8266], ["S", "1a", 0.7599, 0.0536, 0.1997]], "relaxed_in": "r²SCAN+rVV10", "starting_structure": "a calculated one from the Alexandria database"}, "ground_state": {"method": "r²SCAN+rVV10", "program": "dft", "energy_above_hull_meV_per_atom": 63, "magnetic_order": "none"}, "notes_on_the_results": {"notes": ["Its harmonic spectrum, by frozen waves, leaves it unsettled whether any mode is imaginary. The lowest came out at 6i cm⁻¹ at q = (0, 1/2, 1/2).", "The remaining notes are on the crystal's structure and ground state.", "The crystal's relaxation moved far from the starting structure.", "Started from a learned potential's guess instead, DFT relaxes the crystal into another form, with space group P1 and 29.14 Å³ per atom, which is 13 meV per atom lower, and which the energy above the hull doesn't count."]}, "run_times": {"this_property": ["r²SCAN+rVV10 relaxation in a fixed cell, 11 runs (8 atoms, 192 k-points): from 16 s (1 step) to 87 s (6 steps) on 16 vCPUs, summing to 7.1 min.", "r²SCAN+rVV10 finite-difference Γ-point phonons with their ground state, 4 runs (8 atoms): from 5.6 min (108 k-points) to 12 min (432 k-points) on 16 vCPUs (Intel Xeon), summing to 40 min.", "Together these used 13 vCPU-hours."]}}